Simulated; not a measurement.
{"formula": "C12H14CoN4O6S2", "space_group": "P2_1/c", "property": "orbital make-up of the electronic states", "method": {"name": "r²SCAN+rVV10, with Löwdin's projections of the states", "program": "our DFT code", "known_error": "In our tests on 61 crystals, our DFT code and VASP agreed within 0.05 eV on a centre and 1 point on a share nine times in ten, but another choice of orbitals often changes a share by 10 to 60% of itself, and typically moves a centre by 0.1 eV, or by 0.3 for an early metal's d and 0.7 for a metal's p."}, "notes": ["Our DFT code projects the states on free atoms' orbitals, made orthogonal by Löwdin's method, and our own script averages over energy, so counts and shares are approximate.", "A shell's centre is the mean energy of the middle 80% of its filled states, over all its element's atoms, and its marks are the means around their 10% and 90% points. Its count includes its share of the bonds, so a formally empty shell has one too.", "What a shell has below the lowest energy that is counted, as in the 2s bands of N, O and F, is left out, so its count can be short.", "Energies are from the valence-band top, and states are counted down to −12 eV. A shell may have gaps between its marks, so its centre is a mean and needn't be a level. Weight in a distant band can pull a mark far out, and the centre too.", "The shares of the highest filled and the lowest empty state are means over any states that are degenerate with them. Those within 0.3 eV can differ, since a flatter band nearby can outweigh that state.", "The rest of the states lies in shells that aren't named, such as most elements' outer s, or in no orbital, as between the atoms. Most metals' empty p shells aren't projected on, so their neighbours' counts and shares take in part of that weight.", "The remaining notes are on the crystal's structure and ground state.", "Without a U, the gap in r²SCAN+rVV10 of a compound with moments on an open d shell can be several times too narrow.", "r²SCAN+rVV10 can choose the wrong magnetic order, or give one to a crystal that really has none."], "caution": "The crystal's structure or ground state is in some doubt; see the notes after the results.", "values": {"filled_shells": {"Co 3d": {"electrons_per_atom": 7.2, "centre_eV": -1.93, "lower_mark_eV": -5.5, "upper_mark_eV": -0.1}, "C 2p": {"electrons_per_atom": 2.4, "centre_eV": -5.83, "lower_mark_eV": -9.4, "upper_mark_eV": -2.2}, "O 2p": {"electrons_per_atom": 4.7, "centre_eV": -5.4, "lower_mark_eV": -9.5, "upper_mark_eV": -2.1}, "N 2p": {"electrons_per_atom": 3.0, "centre_eV": -5.58, "lower_mark_eV": -8.8, "upper_mark_eV": -1.4}, "H 1s": {"electrons_per_atom": 0.5, "centre_eV": -7.59, "lower_mark_eV": -9.8, "upper_mark_eV": -5.2}, "S 3p": {"electrons_per_atom": 4.3, "centre_eV": -2.73, "lower_mark_eV": -6.5, "upper_mark_eV": -1.2}}, "shares_within_0.3_eV_of_the_valence_band_top_percent": {"Co 3d": 81, "S 3p": 9, "C 2p": 4, "N 2p": 3, "O 2p": 2, "the rest": 1}, "shares_within_0.3_eV_of_the_conduction_band_bottom_percent": {"Co 3d": 78, "C 2p": 14, "N 2p": 3, "O 2p": 3, "S 3p": 1, "the rest": 1}, "shares_of_the_highest_filled_state_percent": {"Co 3d": 77, "S 3p": 12, "C 2p": 4, "O 2p": 4, "N 2p": 3, "the rest": 1}, "shares_of_the_lowest_empty_state_percent": {"Co 3d": 73, "C 2p": 17, "N 2p": 4, "O 2p": 3, "S 3p": 1, "the rest": 2}, "other_spins_edge_below_the_valence_band_top_eV": 0.59, "other_spins_edge_above_the_conduction_band_bottom_eV": 0.35, "top_and_bottom_have_opposite_spins": false}, "structure": {"cell": {"a": 5.284, "b": 13.594, "c": 12.011, "beta": 98.04}, "sites": [["Co", "2a", 0, 0, 0], ["C", "4e", 0.0213, 0.1452, 0.4297], ["C", "4e", 0.0689, 0.1563, 0.2336], ["C", "4e", 0.1496, 0.1818, 0.3447], ["C", "4e", 0.1845, 0.5829, 0.1007], ["C", "4e", 0.2604, 0.5583, 0.2118], ["C", "4e", 0.2593, 0.6149, 0.7188], ["O", "4e", 0.2141, 0.5766, 0.3986], ["O", "4e", 0.2954, 0.1058, 0.0233], ["O", "4e", 0.3493, 0.2431, 0.371], ["N", "4e", 0.1331, 0.5962, 0.2917], ["N", "4e", 0.175, 0.5734, 0.6362], ["H", "4e", 0.0808, 0.1656, 0.5165], ["H", "4e", 0.1572, 0.1812, 0.1629], ["H", "4e", 0.2903, 0.5534, 0.0373], ["H", "4e", 0.308, 0.1512, 0.9618], ["H", "4e", 0.4181, 0.5106, 0.2421], ["H", "4e", 0.4215, 0.2372, 0.8026], ["H", "4e", 0.4732, 0.0891, 0.0545], ["S", "4e", 0.3888, 0.6722, 0.8321]], "relaxed_in": "r²SCAN+rVV10", "starting_structure": "a measured one from the Crystallography Open Database"}, "ground_state": {"method": "r²SCAN+rVV10", "program": "our DFT code", "energy_above_hull_meV_per_atom": 316, "magnetic_order": "ferromagnetic", "kind_of_order_is_decided_in_this_method": false}, "notes_on_the_results": {"notes": ["The remaining notes are on the crystal's structure and ground state.", "Its volume ends 5% smaller than in the measured structure from which it began. The calculation leaves out thermal and zero-point expansion.", "The magnetic order is undecided, since the lowest states are too close to rank with confidence."]}, "run_times": {"this_property": ["Our DFT code, r²SCAN+rVV10 single point with density of states (78 atoms, 45 k-points, 220-point k-mesh for the density of states, spin-polarised): 14 min on 16 vCPUs (Intel Xeon)."]}}